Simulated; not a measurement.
{"formula": "CuZn2In", "space_group": "P2_1/m", "property": "Bader charges", "method": {"name": "r²SCAN, with Bader's analysis of the density", "program": "our DFT code", "known_error": "In our tests on over 100 crystals, our DFT code's and VASP's mean charges of an element differed by 0.01 e in the median, and by about 0.3 e at most, in perchlorates, where our DFT code's match a calculation with all the electrons."}, "notes": ["A Bader charge is not an oxidation state: in a salt it's usually smaller, and in an alloy it also counts how the atoms share the space.", "Our own script averages the atoms' charges, and gives any maximum of the density on a bond between two like atoms of a non-metal or metalloid to those atoms.", "Electrons between the atoms, as in an electride, count as an atom's unless the density has a maximum there."], "values": {"mean_charges_e": {"Cu": -0.43, "Zn": 0.05, "In": 0.33}, "mean_basin_volumes_Å3": {"Cu": 14.5, "Zn": 15.4, "In": 20.0}}, "structure": {"cell": {"a": 4.019, "b": 7.46, "c": 4.766, "beta": 113.86}, "sites": [["Cu", "2e", 0.235, 0.25, 0.4736], ["Zn", "4f", 0.3517, 0.5587, 0.7046], ["In", "2e", 0.9364, 0.25, 0.8827]], "relaxed_in": "r²SCAN", "starting_structure": "a calculated one from the Alexandria database"}, "ground_state": {"method": "r²SCAN", "program": "our DFT code", "energy_above_hull_meV_per_atom": 111, "magnetic_order": "none"}, "run_times": {"this_property": ["Our DFT code, r²SCAN single point with Bader charges (8 atoms, 700 k-points): 23 s on 16 vCPUs (Intel Xeon)."]}}